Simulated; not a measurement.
{"formula": "Ra3TiO5", "space_group": "I4/mcm", "property": "refractive index and optical absorption", "method": {"name": "r²SCAN by independent particles, moved to HSE06's gap, without excitons, local fields, phonons or spin–orbit coupling", "program": "dft", "known_error": "In our tests on 54 crystals with direct gaps over 1.2 eV, it missed the refractive index measured below the gap by 3% on average, while Abbe numbers were about a quarter too high, and absorption near the edge was often only half the measured."}, "notes": ["The onsets share the error of HSE06's gap. In our tests on 35 oxides of early transition metals to which it gave over 4 eV, HSE06's gap was always wider than the measured one, mostly an edge of absorption, by 1.0 eV on average.", "Coordinates of k are in the reciprocal axes of the conventional cell.", "The remaining notes are on the crystal's structure and ground state.", "Nearly all the compounds of Ra from which the hull is built are copies of like elements' compounds, so a missing competing phase is likelier than usual.", "In a wide-gap oxide of Ti, V, Nb, Ta, Mo or W, the gap in r²SCAN is typically 0 to 15% below the measured edge of absorption, by our tests."], "caution": "Some of these results are doubtful; see the notes after them.", "structure": {"cell": {"a": 7.548, "c": 12.074}, "sites": [["Ra", "4a", 0, 0, 0.25], ["Ra", "8h", 0.1813, 0.6813, 0], ["Ti", "4b", 0, 0.5, 0.25], ["O", "4c", 0, 0, 0], ["O", "16l", 0.1357, 0.6357, 0.3409]], "relaxed_in": "r²SCAN", "starting_structure": "a guess, made by putting other elements into another crystal's structure, with its cell estimated from like compounds, by learned potentials and a fit to DFT's volumes"}, "values": {"refractive_index_at_long_wavelengths": 1.96, "electronic_permittivity": 3.82, "refractive_index_at_589_nm": 1.99, "refractive_index_at_589_nm_by_polarisation": {"across c": 1.99, "along c": 2.0}, "birefringence_at_long_wavelengths": 0.016, "birefringence_at_589_nm": 0.018, "abbe_number": 37, "onset_of_direct_absorption_at_1_per_μm_eV": 4.73, "onset_above_band_gap_eV": 0.57, "onset_of_direct_absorption_at_10_per_μm_eV": 5.5, "direct_absorption_at_589_nm_per_μm": 0, "efficiency_of_an_ideal_solar_cell_0.5_μm_thick_by_direct_absorption_percent": 0.0}, "ground_state": {"method": "r²SCAN", "program": "dft", "energy_above_hull_meV_per_atom": 0, "magnetic_order": "none"}, "notes_on_the_results": {"notes": ["Every transition is moved up by 0.94 eV, which makes the least direct gap 4.18 eV, as in HSE06. That is also its band gap, to within 0.02 eV.", "The transition across r²SCAN's least direct gap, at the zone-boundary point k = (0, 0, 1), is weak: its Kane energy 2|p|²/m is 0.05 eV, as a mean over polarisations (0.07 across c and 0.00 along c). That is summed over the 2 transitions within about 0.03 eV of the lowest. The first transition at that point whose mean Kane energy is 1 eV or more lies 2.63 eV higher.", "Direct absorption that is under 1 per μm, but can still matter in a thick piece, begins at the least direct gap of 4.18 eV.", "Some polarisation reaches 1 per μm at 4.60 eV, and at 4.85 eV all of them do, a spread of 0.26 eV. By axis, it is first reached at 4.60 eV across c and 4.85 eV along c.", "Up to 11 eV, the mean ε₂, smoothed by 0.1 eV, has a peak of 6.5 at 8.1 eV.", "Spin–orbit coupling, which is left out, narrows the least direct gap by 0.09 eV, and may move the onsets by as much."]}, "run_times": {"this_property": ["HSE06 single point with band energies (18 atoms, 16 k-points, bands at 1 k-point): 14 s on 32 vCPUs (Intel Xeon).", "r²SCAN single point with independent-particle optics, 2 runs (18 atoms, 75 k-points): 40 s (1 k-point for the optics, 73 empty bands) and 13 min (108 empty bands, k·p interpolation between the k-points) on 4 vCPUs (Intel Xeon).", "Together these used 64 vCPU-minutes."]}}